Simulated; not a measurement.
{"formula": "V3O2Te4", "space_group": "C2/m", "property": "band gap", "method": {"name": "HSE06, without phonons or spin–orbit coupling", "program": "dft", "known_error": "In our tests HSE06 left no gap in two magnets that are measured to have one of about 1 eV or more."}, "notes": ["The calculation keeps the crystal's symmetry, so it could miss a gap that needs orbitals or charges to order, or atoms to pair.", "The remaining notes are on the crystal's structure and ground state.", "r²SCAN+rVV10 can give a metal moments that are too large, or that the real one lacks, and can choose the wrong order.", "r²SCAN's large moments on V made several metals' volumes over 5% too large in our tests."], "caution": "The crystal's structure or ground state is in some doubt; see the notes after the results.", "structure": {"cell": {"a": 14.081, "b": 3.189, "c": 10.703, "beta": 117.67}, "sites": [["V", "2a", 0, 0, 0], ["V", "4i", 0.3022, 0, 0.6319], ["O", "4i", 0.2731, 0, 0.4232], ["Te", "4i", 0.0087, 0, 0.2711], ["Te", "4i", 0.3206, 0, 0.8987]], "relaxed_in": "r²SCAN+rVV10", "starting_structure": "a calculated one, made by putting other elements into a structure from the Materials Project or the Crystallography Open Database and relaxing it with the learned potential PET-OMat"}, "values": {"band_gap_eV": 0.0}, "ground_state": {"method": "r²SCAN+rVV10", "program": "dft", "energy_above_hull_meV_per_atom": 201, "band_gap_eV": 0.0, "band_gap_with_spin_orbit_eV": 0.0, "magnetic_order": "ferromagnetic", "kind_of_order_is_decided_in_this_method": false}, "notes_on_the_results": {"notes": ["Neither spin has a gap at the Fermi level in HSE06.", "The remaining notes are on the crystal's structure and ground state.", "The crystal's relaxation moved far from the starting structure.", "The magnetic order is undecided, since the lowest states are too close to rank with confidence."]}, "run_times": {"this_property": ["HSE06 single point with band energies, 2 runs (9 atoms, 96 k-points, bands at 5 k-points, spin-polarised): 4.3 to 5.1 min each on 16 vCPUs (AMD EPYC).", "PBEsol+U single point, 2 runs (9 atoms, 24 k-points, spin-polarised): 5 to 10 s each on 4 vCPUs.", "PBEsol+U search for the lowest filling of the orbitals (9 atoms, 24 k-points, spin-polarised, light settings): 55 s on 4 vCPUs (Intel Xeon 6975P-C).", "Together these used 2.6 vCPU-hours."]}}